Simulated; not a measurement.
{"material": "amorphous Zr₀.₆Ta₀.₄O₂.₂ on GaP", "family": "amorphous insulators on silicon, germanium and other cubic channels", "design": {"channel": "GaP", "host": "Zr", "guest": "Ta", "share": 0.4, "nitrogen": 0}, "what": "one cell of amorphous Zr₀.₆Ta₀.₄O₂.₂", "formula": "Ta12Zr18O66", "method": "Quenched from the melt with the learned potential PET-MAD, which also gave the vibrations, and relaxed with its cell in r²SCAN (our DFT code). The gap with vibrations is from one snapshot, so its difference from the gap at rest is noisy. A gap is at Γ. It passes over one filled level for every 20 anions, and up to as many empty ones that are spread over fewer than ten atoms. The optical permittivity is from r²SCAN in VASP.", "check_against_measurements": {"summary": "This method failed its check, against internal photoemission from one group on 12 channels and photoemission from seven groups on silicon. Between channels, a change in the insulator's conduction edge over the channel's valence edge was 0.68 eV off (root mean square), where 0.5 was allowed and predicting no change gives 0.70. A change of insulator was 0.69 eV off for electrons, against 0.64, and 0.87 for holes, against 0.92. Without silica, both were about twice as far off as predicting no change. Against internal photoemission, the conduction edges of insulators other than silica lay 0.5 eV too low on silicon, on average, and 0.5 eV too high on germanium. Barriers for holes were 0.7 eV too high on average, and Al₂O₃'s and HfO₂'s on silicon 0.9 to 2.3 eV too high. Nine of the alloy channels weren't compared, SiGe among them. The channel's gap, which the barrier for electrons subtracts, is unchecked, as are the density, the permittivity and the bonds.", "properties": {}}, "caveats": ["By our own rule, a cell is partly crystallised if its cations' strongest Bragg peak is over half a perfect crystal's. Glassy ones have 0.15 to 0.4 of it, and some lie between.", "The hybrid's gaps of these glasses can miss those of real films by about 2 eV either way. Silica's is 9.9 eV against a measured 8.9 (Afanas'ev and Stesmans, 2000)."], "quench_ps": 14.1, "partly_crystallised": false, "density_g_cm3": 6.341, "optical_permittivity_zz": 4.523, "gap_ev": {"r2scan": 3.945, "hse06": 5.006, "dielectric_dependent_pbe0": 5.507, "dielectric_dependent_pbe0_with_vibrations": 4.935}, "cations": {"Ta": {"anions_around": 5.75, "median_bond_angstrom": 1.964}, "Zr": {"anions_around": 6.556, "median_bond_angstrom": 2.149}}, "largest_force_left_ev_angstrom": 0.125, "structure_from_learned_potential": {"lattice_angstrom": [[11.006, 0.0, 0.0], [0.0, 11.006, 0.0], [0.0, 0.0, 11.006]], "sites_fractional": [["O", 0.4962, 0.0565, 0.6006], ["Zr", 0.0854, 0.6199, 0.3757], ["O", 0.2588, 0.867, 0.2066], ["O", 0.0309, 0.8936, 0.6612], ["Zr", 0.0316, 0.0664, 0.0283], ["Zr", 0.0862, 0.7766, 0.1129], ["O", 0.1935, 0.0832, 0.1367], ["O", 0.576, 0.9069, 0.7932], ["O", 0.5837, 0.6475, 0.4335], ["O", 0.1039, 0.3166, 0.8138], ["Ta", 0.8463, 0.3096, 0.1751], ["O", 0.1445, 0.287, 0.4652], ["Zr", 0.3113, 0.6916, 0.8386], ["O", 0.9431, 0.5525, 0.2723], ["O", 0.6902, 0.2316, 0.5503], ["Ta", 0.1971, 0.4118, 0.9248], ["Ta", 0.7383, 0.3388, 0.6681], ["O", 0.4475, 0.6149, 0.1491], ["Zr", 0.9102, 0.9197, 0.3276], ["O", 0.7122, 0.4765, 0.538], ["O", 0.4655, 0.3864, 0.2202], ["Ta", 0.264, 0.388, 0.532], ["O", 0.16, 0.7113, 0.5227], ["O", 0.0942, 0.8916, 0.9645], ["O", 0.8084, 0.7608, 0.3883], ["O", 0.7852, 0.8339, 0.847], ["O", 0.5728, 0.4136, 0.7052], ["O", 0.0583, 0.0545, 0.3566], ["O", 0.3123, 0.5097, 0.8441], ["O", 0.46, 0.1465, 0.1399], ["Ta", 0.4336, 0.9875, 0.7334], ["O", 0.3954, 0.5234, 0.5764], ["O", 0.2966, 0.2709, 0.6651], ["O", 0.8361, 0.443, 0.7848], ["O", 0.7535, 0.0087, 0.6606], ["O", 0.2385, 0.4957, 0.3811], ["O", 0.2572, 0.0154, 0.7043], ["O", 0.2403, 0.9301, 0.4677], ["O", 0.6872, 0.6478, 0.2221], ["Zr", 0.6139, 0.5002, 0.1273], ["Ta", 0.6435, 0.7926, 0.326], ["Ta", 0.5586, 0.5571, 0.5774], ["O", 0.7361, 0.1875, 0.1549], ["O", 0.9678, 0.2328, 0.0819], ["O", 0.2488, 0.7146, 0.0061], ["Zr", 0.7958, 0.5587, 0.3667], ["O", 0.7406, 0.9292, 0.2499], ["Zr", 0.3944, 0.7986, 0.0931], ["Zr", 0.6703, 0.0517, 0.5114], ["O", 0.598, 0.8894, 0.4551], ["O", 0.9422, 0.5727, 0.5013], ["O", 0.1536, 0.7441, 0.7738], ["O", 0.1716, 0.6302, 0.2051], ["O", 0.3749, 0.9402, 0.9785], ["O", 0.4137, 0.319, 0.4505], ["Zr", 0.3273, 0.1104, 0.0106], ["Ta", 0.2148, 0.9998, 0.314], ["O", 0.71, 0.4194, 0.2668], ["O", 0.4572, 0.1199, 0.8435], ["O", 0.6947, 0.6255, 0.9577], ["Ta", 0.1716, 0.1725, 0.7361], ["O", 0.5279, 0.8668, 0.2059], ["O", 0.5893, 0.1376, 0.344], ["O", 0.324, 0.1266, 0.3347], ["O", 0.1531, 0.4801, 0.6286], ["O", 0.6027, 0.6669, 0.7011], ["Ta", 0.1878, 0.845, 0.6189], ["O", 0.9053, 0.3335, 0.5962], ["O", 0.0461, 0.138, 0.6368], ["O", 0.9303, 0.6512, 0.7713], ["O", 0.5622, 0.3951, 0.9823], ["O", 0.8475, 0.0585, 0.4379], ["O", 0.4793, 0.7324, 0.9265], ["Zr", 0.7414, 0.0357, 0.8346], ["O", 0.0571, 0.5062, 0.9409], ["Zr", 0.9804, 0.8287, 0.8323], ["O", 0.9506, 0.7135, 0.0081], ["Zr", 0.3091, 0.5074, 0.2094], ["O", 0.8051, 0.4393, 0.0616], ["O", 0.916, 0.2999, 0.3306], ["O", 0.916, 0.0272, 0.8838], ["O", 0.0467, 0.7927, 0.3118], ["Zr", 0.5049, 0.308, 0.8455], ["Zr", 0.6209, 0.0429, 0.1576], ["Zr", 0.9777, 0.5054, 0.6631], ["Ta", 0.6366, 0.7459, 0.848], ["O", 0.9732, 0.942, 0.1547], ["Ta", 0.457, 0.2349, 0.3105], ["O", 0.1669, 0.1116, 0.9027], ["O", 0.3619, 0.8155, 0.6983], ["O", 0.6542, 0.0061, 0.9937], ["O", 0.3326, 0.2836, 0.9245], ["Zr", 0.9768, 0.2011, 0.4708], ["O", 0.224, 0.4011, 0.0955], ["Zr", 0.8783, 0.5572, 0.936], ["O", 0.6858, 0.2263, 0.8012]]}, "structure_after_r2scan": {"lattice_angstrom": [[10.865, -0.119, -0.28], [-0.119, 10.985, 0.131], [-0.28, 0.131, 10.693]], "sites_fractional": [["O", 0.5376, 0.0551, 0.6537], ["Zr", 0.1016, 0.5851, 0.3898], ["O", 0.2579, 0.8887, 0.1832], ["O", 0.0158, 0.8767, 0.5506], ["Zr", 0.0209, 0.0679, 0.0177], ["Zr", 0.0845, 0.7736, 0.1214], ["O", 0.1893, 0.1158, 0.1275], ["O", 0.5776, 0.9087, 0.8282], ["O", 0.5742, 0.6391, 0.4146], ["O", 0.0939, 0.3261, 0.7937], ["Ta", 0.8627, 0.3253, 0.1843], ["O", 0.1498, 0.2426, 0.5403], ["Zr", 0.2727, 0.6974, 0.8253], ["O", 0.9535, 0.503, 0.2854], ["O", 0.7536, 0.1976, 0.5853], ["Ta", 0.2243, 0.4172, 0.8823], ["Ta", 0.7502, 0.348, 0.6724], ["O", 0.445, 0.6129, 0.1455], ["Zr", 0.9292, 0.8993, 0.3623], ["O", 0.7131, 0.4746, 0.5325], ["O", 0.4578, 0.38, 0.2265], ["Ta", 0.2753, 0.3728, 0.5329], ["O", 0.1954, 0.7046, 0.5197], ["O", 0.0223, 0.8831, 0.9587], ["O", 0.8019, 0.7544, 0.4122], ["O", 0.7812, 0.7815, 0.8863], ["O", 0.5797, 0.4189, 0.6954], ["O", 0.0556, 0.0607, 0.3842], ["O", 0.3635, 0.5148, 0.8429], ["O", 0.4644, 0.1307, 0.1547], ["Ta", 0.4213, 0.986, 0.7626], ["O", 0.3891, 0.5217, 0.5622], ["O", 0.3115, 0.3133, 0.7099], ["O", 0.842, 0.4547, 0.7901], ["O", 0.7764, 0.947, 0.6871], ["O", 0.2342, 0.4357, 0.3573], ["O", 0.2674, 0.0424, 0.6776], ["O", 0.2557, 0.9319, 0.4348], ["O", 0.7037, 0.6488, 0.217], ["Zr", 0.6126, 0.4941, 0.1303], ["Ta", 0.6482, 0.7856, 0.3168], ["Ta", 0.5549, 0.557, 0.5683], ["O", 0.7375, 0.2073, 0.1786], ["O", 0.9597, 0.2309, 0.0844], ["O", 0.2279, 0.7235, 0.9987], ["Zr", 0.8075, 0.5596, 0.3718], ["O", 0.761, 0.9175, 0.2492], ["Zr", 0.3871, 0.7934, 0.0906], ["Zr", 0.674, 0.0198, 0.5326], ["O", 0.5907, 0.8803, 0.4467], ["O", 0.9498, 0.592, 0.5094], ["O", 0.1329, 0.8159, 0.7552], ["O", 0.2052, 0.6412, 0.2334], ["O", 0.3652, 0.944, 0.9444], ["O", 0.431, 0.3054, 0.4751], ["Zr", 0.3323, 0.1133, 0.0131], ["Ta", 0.1909, 0.0213, 0.2908], ["O", 0.7146, 0.4192, 0.2775], ["O", 0.454, 0.1364, 0.8557], ["O", 0.6542, 0.605, 0.9605], ["Ta", 0.1564, 0.1742, 0.7205], ["O", 0.5371, 0.8655, 0.1867], ["O", 0.5894, 0.1276, 0.3714], ["O", 0.3043, 0.152, 0.3348], ["O", 0.1463, 0.4804, 0.5662], ["O", 0.5933, 0.6777, 0.6877], ["Ta", 0.1872, 0.8561, 0.58], ["O", 0.9172, 0.3517, 0.6032], ["O", 0.0127, 0.0989, 0.67], ["O", 0.9263, 0.6722, 0.7636], ["O", 0.5626, 0.3793, 0.9943], ["O", 0.8355, 0.0371, 0.4472], ["O", 0.4518, 0.7304, 0.9213], ["Zr", 0.7133, 0.0613, 0.8306], ["O", 0.1377, 0.5621, 0.806], ["Zr", 0.9412, 0.8564, 0.7801], ["O", 0.9719, 0.6497, 0.0491], ["Zr", 0.3022, 0.4985, 0.1902], ["O", 0.8056, 0.4508, 0.0623], ["O", 0.9326, 0.2784, 0.344], ["O", 0.8891, 0.0592, 0.8778], ["O", 0.0242, 0.7503, 0.3076], ["Zr", 0.4944, 0.3237, 0.8397], ["Zr", 0.6421, 0.0524, 0.1768], ["Zr", 0.9947, 0.5155, 0.6754], ["Ta", 0.6105, 0.7397, 0.8504], ["O", 0.0246, 0.9519, 0.1868], ["Ta", 0.4582, 0.2288, 0.3227], ["O", 0.1607, 0.1068, 0.8917], ["O", 0.3549, 0.8267, 0.6979], ["O", 0.6724, 0.0336, 0.0056], ["O", 0.332, 0.2918, 0.955], ["Zr", 0.9434, 0.1858, 0.5], ["O", 0.1886, 0.4525, 0.0465], ["Zr", 0.8444, 0.5921, 0.9334], ["O", 0.6788, 0.2456, 0.8074]]}, "run_times": ["r²SCAN and HSE06 on the channel's crystal in our DFT code (8 atoms): 15 s on 16 vCPUs (AMD EPYC).", "melt, quench and vibrations of the glass with PET-MAD, 6 runs (96 atoms): 2,016 to 2,925 s each on 4 vCPUs (AMD EPYC).", "r²SCAN relaxation of the glass in our DFT code, 6 runs (96 atoms): 234 to 653 s each on 16 vCPUs (AMD EPYC, Intel Xeon).", "levels of the glass in our DFT code, once with HSE06 and twice with dielectric-dependent PBE0, 6 runs (96 atoms): 194 to 673 s each on 16 vCPUs (AMD EPYC, Intel Xeon).", "melt and quench of the insulator on the channel with PET-MAD, 10 runs (212 atoms): 837 to 1,239 s each on 16 vCPUs (AMD EPYC).", "r²SCAN relaxation of the stack in our DFT code, 10 runs (212 atoms): 173 to 340 s each on 16 vCPUs (AMD EPYC, Intel Xeon)."]}